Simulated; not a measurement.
{"material": "amorphous SiO₂/largely crystalline HfO₂ with an oxide layer of 50% La and 50% Nb, at 10.9×10¹⁴ cations/cm²", "family": "thinner and thicker dipole layers between amorphous silica and largely crystalline hafnia", "design": {"dopant": "La", "codopant": "Nb", "share": 50, "cations": 12}, "added_cations_1e14_per_cm2": {"La": 5.44, "Nb": 5.44}, "method": "Learned potentials made this structure. NEP89 quenched the two films, and PET-MAD relaxed them, and then, with every mass set to 25 u, melted the middle of the stack at 5000 K, held it at 3200 K for 4.5 ps, cooled it to 1400 K in 9 ps and then to 100 K, and relaxed it. r²SCAN at 500 eV (PAW, Γ point, dipole correction) then relaxed it for up to 12 steps, towards 0.12 eV/Å. Atoms tagged 0 stayed where the potentials put them, and those tagged 2 moved as one body. The undoped stacks' and crystalline oxides' values were calculated beforehand in the DFT code, with the same PAW files. A threshold shift is the vacuum step of a blank, which is the same stack with a layer of HfO₂, less this stack's. The blank's layer has as many cations as this one. What HSE06 adds to the blank is taken from a blank with eight. No cell was tested for whether bonds still join the silica to the hafnia.", "check_against_measurements": "At this dose the method failed its check. With La, Al and Y, mean shifts from the blank were 0.37 V off, where predicting no shift gives 0.29, though the three came out in the measured order. From the stack with no layer, which wasn't the check's zero, they were 0.20 V off. The measured values were interpolated or scaled from other doses, and the other elements and quantities are unchecked at this one. Measured with La alone, in other stacks: −55 mV for each 10¹⁴/cm² (Suarez-Segovia et al., IEEE Electron Device Letters), and −0.35 V from a cap of unknown dose (Sato et al., VLSI Symposium 2008). No measured shift was compared for Nb.", "limits": "There is no silicon channel, gate metal or fixed charge, and the layer was put at the interface by hand. The potentials have no explicit long-range electrostatics. PET-MAD's energies favour large dipoles more than r²SCAN's do, so it probably exaggerates differences between layers. The slab's free faces can set its gap. The melt's height is fixed by an assumed volume for each oxide, which the added thickness mostly repeats.", "note": "This is one small glass. Its step scatters from glass to glass by 0.6 to 1.2 V, depending on the layer, so only the mean of many is a prediction. A state's shares are as the DFT code divides it among the atoms, and another division would give other shares.", "zero_of_the_shifts": "The blank only adds HfO₂ to HfO₂, which should shift nothing, yet its vacuum step lies 0.41 ± 0.05 V from that of the stack with no layer, for an unknown cause. So the zero of these shifts is unsure by about that much, and those from the blank were mostly more negative than the measured ones.", "threshold_shift_of_all_cells_V": {"mean": -0.447, "standard_error": 0.075, "cells": 128, "mean_from_the_stack_with_no_layer": -0.037}, "r2SCAN": {"vacuum_step_hafnia_less_silica_eV": -2.196, "slab_gap_eV": 3.184, "highest_filled_state_shares": {"O": 0.94, "Si": 0.02, "Hf": 0.0, "La": 0.04, "Nb": 0.0}, "lowest_empty_state_shares": {"O": 0.34, "Si": 0.01, "Hf": 0.03, "La": 0.02, "Nb": 0.6}, "threshold_shift_V": 2.103, "largest_force_left_eV_per_angstrom": 0.395, "dopants": {"La": {"effective_coordination_number": 5.28, "oxygen_bond_angstrom": 2.4, "share_of_its_oxygens_on_Si": 0.17, "share_of_its_oxygens_on_Hf": 0.47}, "Nb": {"effective_coordination_number": 4.42, "oxygen_bond_angstrom": 1.905, "share_of_its_oxygens_on_Si": 0.15, "share_of_its_oxygens_on_Hf": 0.48}}, "Si_O_Si_bridges": 44, "oxygens_on_one_Si": 8, "O_O_bonds": 0}, "HSE06_on_that_structure": {"vacuum_step_hafnia_less_silica_eV": -2.343, "slab_gap_eV": 4.307}, "structure_from_the_learned_potentials": {"cell_angstrom": [10.5, 10.5, 31.0], "elements": "O O O O Si O O Si O O O Si O O Si O O Si O O O O O O O O O O Si O Si O Si O O Si O Si O O O O Si O Si O O Si O O Si Si Si O O Si O O O O O Si Si O Si Si O Si Si Si O O O O O O O O O O O Hf Hf O Hf Hf O O O O O O O O O O O O O Hf O Hf O Hf O O O Hf O O O O Hf O O O O O Hf O Hf O Hf Hf Hf Hf Hf Hf Hf Hf O O O Hf Hf O O Hf O O O Hf O Hf La O O O Nb O Nb Nb O O O O O Nb O La La O O O O O O O O La O O O O Nb La O Nb La O", "tags": "101111010100111100110011010010011000100010010101010101110000000101001001112111112221212111222121222222121211122211112212112111112122122222221112111111111111111111111111111111111111", "positions_angstrom": [[0.984, 1.965, 9.714], [8.316, 8.392, 5.316], [5.486, 4.114, 11.328], [7.442, 0.183, 18.672], [1.42, 0.247, 13.719], [0.166, 5.888, 12.631], [6.318, 6.711, 5.137], [5.291, 2.514, 11.457], [1.421, 1.264, 5.391], [6.779, 0.266, 9.901], [6.534, 1.057, 5.816], [5.37, 5.598, 5.829], [4.533, 9.499, 10.236], [4.146, 5.029, 9.428], [8.807, 8.714, 11.337], [10.441, 3.17, 11.756], [9.181, 1.003, 5.457], [1.27, 0.757, 8.688], [6.657, 2.782, 18.102], [9.091, 1.205, 10.654], [0.269, 9.429, 5.592], [5.67, 9.144, 5.624], [7.971, 9.918, 12.091], [3.393, 7.498, 8.948], [2.613, 5.385, 7.432], [4.754, 6.896, 11.115], [7.86, 4.992, 7.993], [8.038, 2.604, 7.174], [4.367, 5.277, 11.018], [3.978, 0.631, 5.592], [2.709, 4.539, 6.048], [9.311, 5.866, 10.209], [3.824, 8.055, 10.417], [3.137, 3.019, 6.345], [5.168, 0.045, 7.889], [8.206, 8.943, 8.216], [1.396, 9.916, 9.565], [0.126, 0.5, 5.974], [1.202, 4.577, 5.455], [2.591, 0.856, 7.761], [1.732, 0.216, 12.114], [9.595, 8.329, 7.637], [6.825, 8.054, 5.898], [3.096, 5.024, 11.934], [2.78, 1.459, 6.26], [4.716, 1.692, 10.141], [8.992, 4.563, 5.654], [9.212, 5.874, 11.882], [10.44, 6.802, 5.663], [4.209, 2.271, 12.67], [10.389, 5.257, 6.136], [1.368, 9.469, 11.116], [3.793, 6.082, 8.272], [8.478, 7.366, 12.144], [9.317, 3.441, 9.388], [7.644, 0.737, 11.173], [3.939, 5.173, 5.16], [8.042, 10.459, 7.65], [7.034, 8.044, 7.527], [0.086, 0.824, 7.587], [4.993, 6.322, 7.229], [9.786, 8.22, 6.022], [7.77, 4.099, 6.644], [8.329, 8.708, 9.797], [9.235, 4.966, 8.863], [5.226, 0.263, 9.489], [6.305, 4.276, 5.985], [5.329, 0.082, 6.266], [10.077, 2.47, 10.389], [7.97, 1.132, 6.539], [10.423, 5.112, 7.771], [2.485, 8.309, 11.31], [0.426, 1.132, 16.873], [7.05, 3.455, 21.309], [5.724, 7.049, 25.809], [9.884, 7.06, 22.212], [4.693, 1.684, 20.256], [9.894, 5.427, 20.188], [4.626, 10.467, 22.21], [2.022, 3.213, 17.571], [8.486, 1.797, 24.046], [1.766, 8.794, 25.435], [4.353, 0.045, 24.336], [6.807, 7.683, 17.66], [9.6, 3.547, 24.336], [6.028, 5.191, 21.702], [5.764, 5.292, 23.853], [9.723, 1.576, 20.137], [7.132, 0.201, 21.614], [4.882, 8.837, 20.204], [8.166, 7.043, 25.861], [2.914, 0.045, 25.86], [3.237, 5.296, 24.048], [8.862, 6.634, 15.115], [0.473, 7.047, 25.807], [4.666, 3.621, 22.214], [5.724, 3.545, 25.811], [0.516, 8.793, 23.85], [2.914, 3.545, 25.863], [1.766, 5.295, 25.435], [8.165, 0.044, 25.859], [7.018, 8.794, 25.436], [7.162, 6.918, 22.01], [1.766, 1.793, 25.435], [1.72, 3.395, 21.393], [0.514, 5.296, 23.849], [9.829, 10.444, 22.186], [0.792, 8.848, 21.735], [4.191, 1.887, 16.459], [3.237, 1.796, 24.047], [8.488, 8.794, 24.046], [8.486, 5.296, 24.045], [5.82, 6.045, 18.262], [7.371, 8.599, 20.153], [1.924, 7.042, 22.026], [5.55, 0.113, 14.22], [8.165, 3.546, 25.863], [5.764, 1.787, 23.853], [6.085, 8.79, 21.804], [0.514, 1.786, 23.851], [5.97, 9.399, 18.443], [4.561, 7.132, 22.152], [7.017, 1.793, 25.437], [8.655, 7.013, 20.591], [2.44, 1.03, 17.396], [0.707, 5.2, 21.69], [0.495, 1.807, 21.721], [5.875, 1.872, 21.795], [4.351, 3.546, 24.339], [3.461, 0.006, 20.379], [2.914, 7.044, 25.861], [5.765, 8.793, 23.853], [9.915, 8.712, 20.194], [9.603, 0.046, 24.334], [7.017, 5.295, 25.437], [3.237, 8.795, 24.046], [0.474, 3.547, 25.805], [4.352, 7.047, 24.336], [5.724, 0.046, 25.809], [0.473, 0.045, 25.807], [9.885, 3.553, 22.234], [8.629, 10.348, 20.28], [0.54, 4.286, 14.967], [9.602, 7.046, 24.334], [0.651, 7.129, 14.623], [4.099, 10.345, 18.367], [7.262, 5.656, 19.679], [9.537, 4.203, 17.372], [3.277, 7.06, 20.589], [8.227, 4.83, 12.592], [3.498, 8.333, 16.75], [5.594, 3.36, 16.795], [2.126, 9.579, 16.844], [8.771, 9.662, 15.701], [5.19, 9.091, 16.422], [2.316, 8.682, 20.195], [0.115, 1.233, 13.963], [4.6, 1.532, 14.442], [2.196, 1.278, 19.342], [3.299, 3.542, 19.703], [8.34, 4.365, 14.754], [5.849, 2.992, 14.865], [4.072, 7.261, 18.291], [2.634, 1.04, 14.501], [1.184, 6.189, 16.902], [6.733, 1.864, 11.907], [2.165, 5.635, 20.078], [10.403, 8.919, 11.47], [6.558, 5.091, 16.547], [7.248, 8.124, 15.236], [1.017, 9.327, 14.28], [1.832, 0.171, 21.721], [4.774, 5.614, 20.151], [8.438, 2.105, 15.634], [0.774, 4.437, 16.82], [8.586, 3.532, 19.389], [4.44, 4.483, 17.754], [9.647, 0.795, 15.584], [1.639, 3.712, 12.91], [3.154, 7.322, 15.323]]}, "structure_after_r2SCAN": {"cell_angstrom": [10.5, 10.5, 31.0], "elements": "O O O O Si O O Si O O O Si O O Si O O Si O O O O O O O O O O Si O Si O Si O O Si O Si O O O O Si O Si O O Si O O Si Si Si O O Si O O O O O Si Si O Si Si O Si Si Si O O O O O O O O O O O Hf Hf O Hf Hf O O O O O O O O O O O O O Hf O Hf O Hf O O O Hf O O O O Hf O O O O O Hf O Hf O Hf Hf Hf Hf Hf Hf Hf Hf O O O Hf Hf O O Hf O O O Hf O Hf La O O O Nb O Nb Nb O O O O O Nb O La La O O O O O O O O La O O O O Nb La O Nb La O", "tags": "101111010100111100110011010010011000100010010101010101110000000101001001112111112221212111222121222222121211122211112212112111112122122222221112111111111111111111111111111111111111", "positions_angstrom": [[1.004, 1.946, 9.734], [8.316, 8.392, 5.316], [5.409, 4.02, 11.39], [7.04, -0.447, 18.416], [1.499, 0.287, 13.582], [0.008, 5.982, 12.698], [6.318, 6.711, 5.137], [5.272, 2.415, 11.489], [1.421, 1.264, 5.391], [6.804, 0.266, 9.89], [6.534, 1.057, 5.816], [5.37, 5.598, 5.829], [4.596, 9.44, 10.256], [4.207, 5.012, 9.397], [8.804, 8.712, 11.32], [10.415, 3.266, 11.72], [9.181, 1.003, 5.457], [1.27, 0.757, 8.688], [6.807, 2.18, 17.949], [9.128, 1.222, 10.642], [0.269, 9.429, 5.592], [5.67, 9.144, 5.624], [8.039, 9.949, 12.076], [3.416, 7.489, 8.952], [2.613, 5.385, 7.432], [4.767, 6.831, 11.141], [7.86, 4.992, 7.993], [8.038, 2.604, 7.174], [4.352, 5.214, 10.994], [3.978, 0.631, 5.592], [2.709, 4.539, 6.048], [9.268, 5.859, 10.223], [3.865, 8.003, 10.425], [3.137, 3.019, 6.345], [5.168, 0.045, 7.889], [8.206, 8.943, 8.216], [1.382, 9.871, 9.501], [0.126, 0.5, 5.974], [1.202, 4.577, 5.455], [2.591, 0.856, 7.761], [1.811, 0.108, 12.011], [9.595, 8.329, 7.637], [6.825, 8.054, 5.898], [3.041, 4.969, 11.839], [2.78, 1.459, 6.26], [4.704, 1.629, 10.159], [8.992, 4.563, 5.654], [9.091, 5.881, 11.883], [10.44, 6.802, 5.663], [4.267, 2.009, 12.73], [10.389, 5.257, 6.136], [1.376, 9.378, 11.03], [3.793, 6.082, 8.272], [8.39, 7.394, 12.149], [9.343, 3.435, 9.35], [7.683, 0.749, 11.145], [3.939, 5.173, 5.16], [8.042, 10.459, 7.65], [7.034, 8.044, 7.527], [0.086, 0.824, 7.587], [4.993, 6.322, 7.229], [9.786, 8.22, 6.022], [7.77, 4.099, 6.644], [8.307, 8.693, 9.794], [9.235, 4.966, 8.863], [5.246, 0.222, 9.492], [6.305, 4.276, 5.985], [5.329, 0.082, 6.266], [10.104, 2.497, 10.38], [7.97, 1.132, 6.539], [10.423, 5.112, 7.771], [2.491, 8.231, 11.264], [0.32, 0.738, 16.685], [6.711, 3.004, 21.176], [5.363, 6.627, 25.681], [9.527, 6.684, 22.115], [4.372, 1.242, 20.098], [9.628, 5.098, 20.105], [4.247, 10.045, 22.072], [1.834, 3.077, 17.325], [8.126, 1.375, 23.919], [1.406, 8.372, 25.307], [3.992, -0.376, 24.208], [6.522, 7.207, 17.535], [9.239, 3.125, 24.208], [5.714, 4.739, 21.586], [5.404, 4.87, 23.725], [9.336, 1.11, 19.989], [6.76, -0.215, 21.416], [4.478, 8.391, 20.078], [7.805, 6.621, 25.734], [2.553, -0.377, 25.732], [2.876, 4.874, 23.92], [8.503, 6.486, 15.07], [0.112, 6.625, 25.679], [4.321, 3.189, 22.085], [5.363, 3.123, 25.683], [0.155, 8.371, 23.722], [2.553, 3.123, 25.735], [1.405, 4.873, 25.307], [7.804, -0.378, 25.732], [6.658, 8.372, 25.309], [6.794, 6.492, 21.934], [1.406, 1.371, 25.308], [1.32, 2.943, 21.23], [0.154, 4.874, 23.721], [9.465, 10.019, 22.071], [0.415, 8.44, 21.58], [4.164, 1.449, 16.371], [2.876, 1.374, 23.919], [8.127, 8.372, 23.918], [8.125, 4.874, 23.917], [5.577, 5.57, 18.18], [6.978, 8.135, 20.066], [1.562, 6.627, 21.885], [5.744, -0.297, 14.193], [7.804, 3.124, 25.735], [5.404, 1.365, 23.726], [5.696, 8.373, 21.677], [0.153, 1.364, 23.723], [5.525, 8.811, 18.274], [4.17, 6.754, 22.044], [6.656, 1.371, 25.31], [8.298, 6.613, 20.516], [2.328, 0.523, 17.12], [0.413, 4.787, 21.573], [0.068, 1.368, 21.602], [5.522, 1.444, 21.656], [3.99, 3.124, 24.212], [3.088, -0.398, 20.186], [2.553, 6.623, 25.733], [5.404, 8.371, 23.725], [9.534, 8.302, 20.056], [9.242, -0.376, 24.206], [6.656, 4.873, 25.31], [2.876, 8.373, 23.918], [0.113, 3.125, 25.677], [3.991, 6.625, 24.209], [5.363, -0.376, 25.681], [0.112, -0.377, 25.679], [9.504, 3.142, 22.088], [8.207, 9.904, 20.034], [0.305, 4.527, 15.058], [9.242, 6.624, 24.206], [0.103, 7.301, 14.723], [3.751, 9.883, 18.192], [6.975, 5.202, 19.637], [9.472, 4.128, 17.428], [2.954, 6.646, 20.455], [8.108, 4.824, 12.565], [2.99, 7.62, 16.531], [5.613, 2.82, 16.795], [1.83, 9.067, 16.602], [8.795, 9.344, 15.41], [4.716, 8.43, 16.265], [1.952, 8.258, 20.056], [0.58, 1.566, 13.937], [4.698, 1.099, 14.384], [1.946, 0.9, 19.033], [2.963, 3.094, 19.563], [8.2, 4.166, 14.709], [5.914, 2.538, 14.883], [3.832, 6.742, 18.159], [2.833, 0.396, 14.517], [1.234, 6.264, 17.053], [6.758, 1.844, 11.905], [1.86, 5.196, 19.946], [10.411, 8.841, 11.413], [6.425, 4.597, 16.542], [6.948, 8.081, 15.077], [0.529, 9.612, 14.126], [1.445, -0.208, 21.486], [4.472, 5.223, 20.078], [8.613, 1.833, 15.114], [0.68, 4.479, 16.875], [8.427, 3.194, 19.339], [4.424, 3.851, 17.83], [9.783, 0.474, 15.204], [1.457, 3.996, 13.012], [2.668, 6.859, 14.946]]}, "run_times": ["melt and quench of 2 cells with the learned potential PET-MAD, 64 runs (180 atoms): 2,250 to 5,180 s each on 4 vCPUs (AMD EPYC, Intel Xeon).", "r²SCAN relaxation, 128 runs (180 atoms): 137 to 967 s each on 16 vCPUs (AMD EPYC, Intel Xeon).", "HSE06 single point, 4 runs (180 atoms): 591 to 1,078 s each on 16 vCPUs (AMD EPYC, Intel Xeon)."]}